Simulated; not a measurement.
{"formula": "CaTi2O4", "space_group": "Cmcm", "property": "refractive index and optical absorption", "method": {"name": "r²SCAN+U by independent particles, moved to HSE06's gap, without excitons, local fields, phonons or spin–orbit coupling", "program": "dft", "known_error": "We have no test on magnets, and in our tests on 54 other crystals with direct gaps over 1.2 eV, it missed the refractive index measured below the gap by 3% on average."}, "notes": ["In a magnet one shift for all transitions is crude, and those within an ion's own shell, which colour many such crystals, are missing.", "HSE06 can hold up moments and open a false gap in a compound that is really a metal, as many with one d electron or a mixed valence are.", "The onsets share the error of HSE06's gap. In our tests on seven magnetic oxides of Ti or V, HSE06's gap was 0.9 to 2.2 eV wider than the measured one.", "The remaining notes are on the crystal's structure and ground state.", "r²SCAN+U can choose the wrong magnetic order, or give one to a crystal that really has none.", "A U can give moments to a compound with one d electron that really has none, as it does the metal SrVO₃, and VO₂, whose ions really pair."], "caution": "Some of these results are doubtful; see the notes after them.", "structure": {"cell": {"a": 3.094, "b": 10.024, "c": 9.987}, "sites": [["Ca", "4c", 0, 0.1142, 0.25], ["Ti", "8f", 0, 0.368, 0.0678], ["O", "4a", 0, 0, 0], ["O", "4c", 0, 0.4408, 0.25], ["O", "8f", 0, 0.2722, 0.6072]], "relaxed_in": "r²SCAN+U (U = 1.4 eV on Ti)", "starting_structure": "a measured one from the Crystallography Open Database"}, "values": {"refractive_index_at_long_wavelengths": 2.15, "electronic_permittivity": 4.63, "refractive_index_at_589_nm": 2.26, "refractive_index_at_589_nm_by_polarisation": {"along a": 2.28, "along b": 2.26, "along c": 2.24}, "birefringence_at_long_wavelengths": 0.018, "birefringence_at_589_nm": 0.048, "abbe_number": null, "onset_of_direct_absorption_at_1_per_μm_eV": 2.26, "onset_above_band_gap_eV": 0.18, "onset_of_direct_absorption_at_10_per_μm_eV": 4.09, "direct_absorption_at_589_nm_per_μm": 0, "efficiency_of_an_ideal_solar_cell_0.5_μm_thick_by_direct_absorption_percent": 14.5}, "ground_state": {"method": "r²SCAN+U", "program": "dft", "energy_above_hull_meV_per_atom": 0, "magnetic_order": "antiferromagnetic"}, "notes_on_the_results": {"notes": ["Every transition is moved up by 0.81 eV, which makes the least direct gap 2.08 eV, as in HSE06. That is also its band gap.", "The transition across r²SCAN+U's least direct gap is forbidden or nearly so: its Kane energy 2|p|²/m is under 0.01 eV. No transition at that point up to 3.0 eV higher has a mean Kane energy of 1 eV.", "Some polarisation reaches 1 per μm at 2.19 eV, and at 2.65 eV all of them do, a spread of 0.45 eV. By axis, it is first reached at 2.20 eV along a, 2.30 eV along b and 2.65 eV along c.", "Up to 9 eV, the mean ε₂, smoothed, has 5 peaks, of which the lowest in energy and the most prominent are 0.45 at 3.0 eV, 2.4 at 4.5 eV, 5.1 at 6.4 eV and 6.6 at 8.6 eV.", "The mean index rises by 0.0416 from 656 to 486 nm, for an Abbe number of 30.4, which doesn't count, since the crystal absorbs at or near those wavelengths.", "Sunlight (AM1.5G) offers 12.9 mA/cm² above the band gap of 2.08 eV, of which a film 500 nm thick on a mirror, with no reflection at its front, absorbs 8.9. With only the radiative loss of a perfect absorber with that gap, a film's efficiency would be 14.5%.", "The order of its spins splits polarisations that the given structure makes alike, so the spread of the onsets is unsure, and the birefringence may owe something to that order.", "The remaining notes are on the crystal's structure and ground state.", "Only estimates put some other structures of this formula higher, so one may still be lower. They rest on stored DFT results in the DFT code's r²SCAN+U+rVV10, shifted by a fit to the scale of the DFT code's r²SCAN+U. Only the shift depends on structures that a learned potential relaxed.", "The lowest calculated mixture of competing phases rests on the fitted energy of Ti, with which that metal's compounds are usually off by 0.1 eV for each of its atoms, and seldom by over 0.3. Alloys and other metal-rich compounds of Ti are left out in r²SCAN+U, and one of them might lower the mixture."]}, "run_times": {"this_property": ["HSE06 single point with band energies (28 atoms, 24 k-points, bands at 1 k-point, spin-polarised): 5.9 min on 16 vCPUs (AMD EPYC).", "r²SCAN+U single point with independent-particle optics, 2 runs (28 atoms, 120 k-points, spin-polarised): 43 s (1 k-point for the optics, 95 empty bands) and 25 min (133 empty bands) on 16 vCPUs.", "Together these used 8.6 vCPU-hours."]}}